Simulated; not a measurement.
{"formula": "CuHf4N3", "space_group": "R-3m", "property": "optical response and colour of a metal", "method": {"name": "r²SCAN", "program": "dft", "known_error": "In our tests on 21 metals, its reflectance near 633 nm missed the measured one by 4 percentage points in the median, but by 19 to 28 in copper, TiN and AuAl₂, and in an earlier test by 38 in VN."}, "notes": ["The spectrum is that of independent particles, without local fields or spin–orbit coupling. The free electrons' damping isn't calculated, but taken as 0.1 eV. The transitions between bands are smeared by 0.1 eV, and their lifetimes, which would smooth peaks and dips, are left out.", "A reflectance is a flat surface's at normal incidence, and the colour is that of its mirror reflection in daylight. They and ε are means over polarisations. The film is free-standing and has that mean ε, and the sunlight is AM1.5G. The sphere is far smaller than the wavelength, and a value for a range is a mean over photon energy. The dip is the lowest clear local minimum from 390 to 750 nm, and its place is only rough.", "The lowest plasmon is taken as the first energy at which ε₁ rises through zero with an ε₂ under 2, or under 5 if that zero is sharp. The strongest peak of energy loss can lie far higher. Over 8 eV ε₁ often grazes zero, so the plasmon can be many eV wide, and another zero could have counted. Its energy hasn't been tested against measurement."], "values": {"unscreened_plasma_energy_of_free_electrons_eV": 2.9, "least_unscreened_plasma_energy_over_polarisations_eV": 2.7, "polarisation_of_plasmon_and_onset": "across c", "lowest_plasmon_eV": 15.15, "interband_onset_eV": null, "reflectance_percent": {"450 nm": 65, "550 nm": 58, "633 nm": 64, "650 nm": 64}, "permittivity_at_633_nm": {"ε1": -9.4, "ε2": 17}, "dip_in_reflectance": {"wavelength_nm": 520, "reflectance_percent": 55}, "interband_ε2": {"0.5 eV": 89, "0.75 eV": 76, "1 eV": 65, "1.25 eV": 39, "1.5 eV": 25, "2 eV": 16, "3 eV": 5.1, "5 eV": 5.3}, "plasmonic_quality_−ε1/ε2_at_633_nm": 0.54, "colour_CIELAB": {"L*": 81, "a*": 6, "b*": -4, "C*": 7}, "sunlight_absorbed_by_an_opaque_piece_percent": 35, "daylight_through_a_10_nm_film_percent": 29, "width_of_hyperbolic_range_eV": 0.0, "absorption_of_a_small_sphere_in_water_um2_per_um3": {"400 to 700 nm": 24, "700 to 1350 nm": 4.3}, "mean_interband_ε2_from_800_to_2500_nm": 58}, "structure": {"cell": {"a": 3.202, "c": 35.605}, "sites": [["Cu", "3a", 0, 0, 0], ["Hf", "6c", 0, 0, 0.1288], ["Hf", "6c", 0, 0, 0.3905], ["N", "3b", 0, 0, 0.5], ["N", "6c", 0, 0, 0.2394]], "relaxed_in": "r²SCAN", "starting_structure": "a calculated one, made by putting other elements into a structure from the Materials Project or the Crystallography Open Database and relaxing it with the learned potential PET-OMat"}, "ground_state": {"method": "r²SCAN", "program": "dft", "energy_above_hull_meV_per_atom": 85, "magnetic_order": "none"}, "notes_on_the_results": {"notes": ["The free electrons' plasma energy is 2.90 eV (3.0 across c and 2.7 along c). The plasmon is given for light polarised across c, where the crystal conducts best. That polarisation's ε₁ first rises through zero at 0.27 eV, but with an ε₂ of 116 that is too damped to count as a plasmon. The lowest zero that is sharp, or has little loss, is the plasmon at 15.15 eV.", "Up to 8 eV, the mean ε₂ of the transitions between bands has local peaks of 90 at 0.5 eV and 7.6 at 6.2 eV. For light polarised across c, the ε₂ of the transitions between bands is already over 1 at 0.3 eV, the lowest energy that is looked at, so no onset is given. A clear window, in which it stays under 1 just above the plasmon, is looked for only where the plasmon lies under 5 eV.", "At 633 nm, depending on the polarisation, it reflects 67% across c and 58% along c, a contrast of 9 points.", "Between 0.5 and 5 eV, a small sphere of it in water absorbs with its most prominent peak at 3.26 eV, where its cross-section for each volume is 77 μm² per μm³ and ε is −3.0 + 3.5i for the polarisation that absorbs most. The sphere's plasmon needs ε₁ near −3.5 and a small ε₂.", "From 2.29 eV to 2.52 eV, ε₁ is negative for one polarisation and positive for another, and that is the widest of several such stretches. But to count as hyperbolic it has to be larger in size than ε₂ in both, and no such range is 0.05 eV wide. Within that stretch it comes nearest at 2.40 eV, where ε is −6.7 + 11i across c and 3.7 + 16i along c."]}, "run_times": {"this_property": ["r²SCAN single point with independent-particle optics (8 atoms, 675 k-points, 124 bands, k·p interpolation between the k-points): 59 s on 4 vCPUs (AMD EPYC)."]}}